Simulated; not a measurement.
{"formula": "TiPt5Ga", "space_group": "P4/mmm", "property": "surface energy and work function", "of": {"face": "(1 0 1)", "terminations": ["Pt, with Pt at 0.15 Å and TiGa at 0.94 Å beneath it as cut", "Pt, with Pt at 0.78 Å and Pt at 0.94 Å beneath it as cut"]}, "method": {"name": "r²SCAN on a slab", "program": "dft", "known_error": "In our r²SCAN tests, work functions were 0.2 eV too low on average and up to 0.7 (37 faces of 16 crystals), and five elements' mean surface energies within 21% of measurement; compounds' are untested."}, "notes": ["The surface stress is rough: in our test on one face of a metal, it went from 0.8 to 1.9 N/m with the mesh and the thickness.", "The cut breaks 28.2 Pt–Pt (2.76 to 3.23 Å), 12.5 Ti–Pt (2.76 to 2.78 Å) and 6.3 Pt–Ga (2.55 Å) bonds per nm², for the two new faces together.", "The slab's two sides differ, so its energy and stress are their means, and any pair of numbers is in the order of the terminations.", "The slab is bare and stoichiometric. A learned potential (PET-OMat) chose its cut and starting positions, from which r²SCAN relaxed it, with its middle held. A reconstruction may have been missed, and no other thickness was tried.", "The values leave out spin–orbit coupling."], "values": {"mean_surface_energy_J_per_m2": 2.21, "work_function_eV": [4.99, 4.89], "mean_tensile_surface_stress_averaged_over_directions_N_per_m": 1.8, "outer_atoms_move_out_from_slab_middle_A": [{"Pt": -0.07}, {"Pt": -0.14}]}, "structure": {"cell": {"a": 3.937, "c": 7.083}, "sites": [["Ti", "1a", 0, 0, 0], ["Pt", "1c", 0.5, 0.5, 0], ["Pt", "4i", 0, 0.5, 0.2721], ["Ga", "1d", 0.5, 0.5, 0.5]], "relaxed_in": "r²SCAN", "starting_structure": "a calculated one from the Alexandria database", "slab": {"atoms": 28, "thickness_A": 13.8, "surface_cell": {"a": 3.94, "b": 8.1, "gamma": 90.0}}}, "ground_state": {"method": "r²SCAN", "program": "dft", "energy_above_hull_meV_per_atom": 0, "magnetic_order": "none"}, "notes_on_the_results": {"notes": ["Another cut of this face gives 2.18 J/m²."]}, "run_times": {"this_property": ["The learned potential PET-OMat, first guess at the structure, which DFT may not use (7 atoms): 24 s on 4 vCPUs (AMD EPYC).", "The learned potential PET-OMat, screening and relaxations of candidate slabs, 3 runs (at most 112 atoms): from 32 s (1 face) to 3.8 min (13 faces) on 16 vCPUs, summing to 4.9 min.", "r²SCAN relaxation in a fixed cell, 6 runs (cell with vacuum): from 17 s (14 atoms, 100 k-points, 5 steps) to 2.2 min (56 atoms, 25 k-points, 5 steps) on 16 vCPUs, summing to 5.8 min.", "r²SCAN single point, 4 runs: from 41 s (7 atoms, 1,960 k-points) to 85 s (14 atoms, 196 k-points, cell with vacuum) on 4 vCPUs (Intel Xeon), summing to 4.4 min.", "r²SCAN single point, 8 runs: from 22 s (14 atoms, 952 k-points) to 74 s (14 atoms, 931 k-points) on 16 vCPUs, summing to 6.1 min.", "Together these used 4.8 vCPU-hours.", "These runs were for 6 cuts of its faces together."]}}